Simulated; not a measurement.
{"formula": "CsTiSeS2", "space_group": "P-1", "property": "refractive index and optical absorption", "method": {"name": "r²SCAN+rVV10 by independent particles, moved to HSE06's gap, without excitons, local fields, phonons or spin–orbit coupling", "program": "dft", "known_error": "In our tests on 54 crystals with direct gaps over 1.2 eV, it missed the refractive index measured below the gap by 3% on average, while Abbe numbers were about a quarter too high, and absorption near the edge was often only half the measured."}, "notes": ["The onsets share the error of HSE06's gap. In our tests on 150 semiconductors to which it gave 1 to 4 eV, HSE06 missed the measured gap by 0.3 eV on average, and was up to about 1 eV too narrow in ionic ones.", "Coordinates of k are in the reciprocal axes of the conventional cell.", "The remaining notes are on the crystal's structure and ground state.", "The gap in r²SCAN+rVV10 is typically 20 to 30% too narrow, by our tests."], "caution": "The crystal's structure or ground state is in some doubt; see the notes after the results.", "values": {"refractive_index_at_long_wavelengths": 2.47, "electronic_permittivity": 6.1, "refractive_index_at_589_nm": 3.01, "refractive_index_at_589_nm_by_polarisation": {"at 28° from b": 2.44, "at 53° from c": 2.73, "at 25° from a": 3.71}, "birefringence_at_long_wavelengths": 0.594, "birefringence_at_589_nm": 1.274, "abbe_number": null, "onset_of_direct_absorption_at_1_per_μm_eV": 1.95, "onset_above_band_gap_eV": 0.16, "onset_of_direct_absorption_at_10_per_μm_eV": 2.37, "direct_absorption_at_589_nm_per_μm": 2.8, "efficiency_of_an_ideal_solar_cell_0.5_μm_thick_by_direct_absorption_percent": 22.4}, "structure": {"cell": {"a": 6.279, "b": 7.571, "c": 8.235, "alpha": 96.19, "beta": 119.45, "gamma": 111.29}, "sites": [["Cs", "2i", 0.1388, 0.1353, 0.3409], ["Ti", "2i", 0.21, 0.4961, 0.9382], ["Se", "2i", 0.1141, 0.5988, 0.4336], ["S", "2i", 0.242, 0.7473, 0.1444], ["S", "2i", 0.4146, 0.3046, 1.072]], "relaxed_in": "r²SCAN+rVV10", "starting_structure": "a guess, made by putting other elements into another crystal's structure, and relaxing or resizing it with learned potentials"}, "ground_state": {"method": "r²SCAN+rVV10", "program": "dft", "energy_above_hull_meV_per_atom": 4, "magnetic_order": "none"}, "notes_on_the_results": {"notes": ["Every transition is moved up by 0.65 eV, which makes the least direct gap 1.82 eV, as in HSE06. The band gap in HSE06 is 1.79 eV, and without phonons nothing is absorbed between the two.", "The transition across r²SCAN+rVV10's least direct gap, at the zone-boundary point k = (0.5, 0, −0.5), is weak: its Kane energy 2|p|²/m is 0.09 eV, as a mean over polarisations. No transition at that point up to 3.0 eV higher has a mean Kane energy of 1 eV.", "Some polarisation reaches 1 per μm at 1.84 eV, and at 2.12 eV all of them do, a spread of 0.29 eV. The first polarisation lies at 41° from a and the last at 43° from c, 38° apart.", "Up to 9 eV, the mean ε₂, smoothed by 0.1 eV, has 6 peaks, of which the lowest in energy and the most prominent are 6.5 at 2.5 eV, 5.5 at 3.8 eV, 5.6 at 5.3 eV and 3.8 at 7.8 eV.", "Light of 589 nm lies above the direct gap, so the index there is the real part of a complex one, which we haven't tested and which can change fast with the wavelength. The mean index doesn't rise from 656 nm to 486, where it is 2.85 and 2.73, so it has no Abbe number.", "Sunlight (AM1.5G) offers 20.0 mA/cm² above the band gap of 1.79 eV, of which a film 500 nm thick on a mirror, with no reflection at its front, absorbs 16.4. With only the radiative loss of a perfect absorber with that gap, a film's efficiency would be 22.4%.", "The remaining notes are on the crystal's structure and ground state.", "The crystal's relaxation moved far from the starting structure."]}, "run_times": {"this_property": ["HSE06 single point with band energies (10 atoms, 64 k-points, bands at 1 k-point): 19 s on 32 vCPUs (AMD EPYC).", "r²SCAN+rVV10 single point with independent-particle optics (10 atoms, 64 k-points, 112 bands, k·p interpolation between the k-points): 67 s on 4 vCPUs (AMD EPYC).", "r²SCAN+rVV10 single point with independent-particle optics (10 atoms, 64 k-points, 1 k-point for the optics, 27 empty bands): 42 s on 4 vCPUs (AMD EPYC).", "Together these used 17 vCPU-minutes."]}}